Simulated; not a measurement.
{"formula": "SnSe", "space_group": "Fm-3m", "property": "band gap", "method": {"name": "HSE06, without phonons or spin–orbit coupling, but for the values that name the coupling", "program": "dft", "known_error": "In our tests HSE06 closed several narrow gaps, of up to 0.3 eV, and an optical one of 0.75 eV. A zero can also be false where the real crystal has a lower symmetry."}, "notes": ["The calculation keeps the crystal's symmetry, so it could miss a gap that needs orbitals or charges to order, or atoms to pair.", "The change that spin–orbit coupling makes to the gap is from HSE06 made self-consistent with it.", "A gap that the coupling opens usually lies between inverted bands.", "The remaining notes are on the crystal's structure and ground state.", "A real form can lie above another if it is made at high pressure or temperature. DFT can also misrank two forms, as r²SCAN puts rutile above anatase, and hcp Co above bcc.", "The ground state's two gaps alone don't show whether spin–orbit coupling has inverted the bands."], "caution": "The crystal's structure or ground state is in some doubt; see the notes after the results.", "structure": {"cell": {"a": 5.984}, "sites": [["Sn", "4a", 0, 0, 0], ["Se", "4b", 0.5, 0.5, 0.5]], "relaxed_in": "r²SCAN+rVV10", "starting_structure": "a calculated one from the Materials Project"}, "values": {"band_gap_eV": 0.0, "band_gap_with_spin_orbit_eV": 0.2}, "measured": ["Measured on SnSe (orthorhombic distorted rocksalt): band gap 0.9 eV.", "Measured on SnSe (Pnma): band gap 0.9 eV (approximate).", "Measured on SnSe (orthorhombic Pnma layered): band gap 0.83 eV (295 K, near-infrared absorption spectroscopy)."], "ground_state": {"method": "r²SCAN+rVV10", "program": "dft", "energy_above_hull_meV_per_atom": 40, "band_gap_eV": 0.0, "band_gap_with_spin_orbit_eV": 0.2, "magnetic_order": "none"}, "notes_on_the_results": {"notes": ["The bands touch, cross or nearly do, so any gap is under 0.05 eV.", "The band edges aren't followed once the gap has closed, so how far the bands overlap or have crossed is unknown.", "The remaining notes are on the crystal's structure and ground state.", "The crystal lies 40 meV per atom above another structure of this formula, one from the Materials Project in space group Pnma.", "The ground state's bands, in r²SCAN+rVV10, touch or overlap only slightly, and that functional can close a real gap."]}, "run_times": {"this_property": ["HSE06 single point with band energies, 2 runs (2 atoms, 7×7×7 k-mesh): 18 s (bands at 3 k-points) and 43 s (bands at 14 k-points) on 16 vCPUs.", "HSE06+SOC single point with band energies, 4 runs (2 atoms, 7×7×7 k-mesh): from 55 s (bands at 3 k-points) to 4.4 min (bands at 10 k-points) on 16 vCPUs, summing to 12 min.", "Together these used 3.6 vCPU-hours."]}}